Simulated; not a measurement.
{"formula": "Sr2Cr3As2O2", "space_group": "I4/mmm", "property": "electric field gradients and quadrupole couplings", "method": {"name": "r²SCAN", "program": "dft", "known_error": "In our tests on 74 crystals, none a known magnet or with a U, 83 quadrupole couplings lay typically 10% from the measured ones, but small ones can be far off, and in four salts with nearly degenerate d orbitals Fe's Mössbauer splittings were mostly 1.6 to 3 times too large."}, "notes": ["The gradients are for atoms at rest. Vzz is the tensor's principal value of largest size. A coupling is the size of eQVzz/h, for the isotope's tabulated quadrupole moment Q (Stone, IAEA, INDC(NDS)-0833, 2021). A site's number counts its element's sites in the structure's order.", "The gradients are those of the magnetic state, whose order, uneven filling of the orbitals or slight distortion can give a site a gradient or an asymmetry that the structure's symmetry forbids. Where it makes a site's atoms differ, the largest is given. An NQR line leaves out the hyperfine field of that order, which would split it.", "The remaining notes are on the crystal's structure and ground state.", "r²SCAN can give a metal moments that are too large, or that the real one lacks, and can choose the wrong order.", "r²SCAN's large moments on Cr made several metals' volumes over 5% too large in our tests."], "structure": {"cell": {"a": 4.043, "c": 18.725}, "sites": [["Sr", "4e", 0, 0, 0.4118], ["Cr", "2a", 0, 0, 0], ["Cr", "4d", 0, 0.5, 0.25], ["As", "4e", 0, 0, 0.1678], ["O", "4c", 0, 0.5, 0]], "relaxed_in": "r²SCAN", "starting_structure": "a calculated one from the Open Quantum Materials Database"}, "values": {"sites": {"Sr": {"Vzz_1e21_V_per_m2": -0.89, "asymmetry": 0.13, "isotope": "87Sr", "quadrupole_coupling_size_MHz": 6.58, "highest_NQR_line_MHz": 1.09}, "Cr1": {"Vzz_1e21_V_per_m2": 5.54, "asymmetry": 0.13, "isotope": "53Cr", "quadrupole_coupling_size_MHz": 20.1, "highest_NQR_line_MHz": 10.1}, "Cr2": {"Vzz_1e21_V_per_m2": 1.84, "asymmetry": 0.45, "isotope": "53Cr", "quadrupole_coupling_size_MHz": 6.67, "highest_NQR_line_MHz": 3.45}, "As": {"Vzz_1e21_V_per_m2": 3.76, "asymmetry": 0.07, "Vzz_axis": "along c", "isotope": "75As", "quadrupole_coupling_size_MHz": 28.3, "highest_NQR_line_MHz": 14.1}, "O": {"Vzz_1e21_V_per_m2": 5.46, "asymmetry": 0.55, "isotope": "17O", "quadrupole_coupling_size_MHz": 3.38, "highest_NQR_line_MHz": 0.964}}}, "ground_state": {"method": "r²SCAN", "program": "dft", "energy_above_hull_meV_per_atom": 0, "magnetic_order": "antiferromagnetic"}, "notes_on_the_results": {"notes": ["By Löwdin's projections, As's p orbital along the axis of Vzz holds 1.31 electrons, and the two across it 1.34 each on average. These counts move charge from anions to cations, so they compare only between sites with like neighbours, and to about 0.03 electron. So small an imbalance says little about the gradient.", "At Sr, Cr1, Cr2 and O, a coarser mesh of k-points may change the gradient by up to a quarter, or by 0.04 × 10²¹ V/m² where it is small."]}, "run_times": {"this_property": ["r²SCAN single point with electric field gradients, 2 runs (18 atoms, spin-polarised): 36 s (702 k-points) and 38 s (288 k-points) on 16 vCPUs.", "r²SCAN single point (18 atoms, 288 k-points, spin-polarised): 23 s on 16 vCPUs (AMD EPYC).", "Together these used 26 vCPU-minutes."]}}